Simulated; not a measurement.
{"formula": "NiSe4", "space_group": "P2_1/c", "property": "orbital make-up of the electronic states", "method": {"name": "r²SCAN+rVV10, with Löwdin's projections of the states", "program": "our DFT code", "known_error": "In our tests on 61 crystals, our DFT code and VASP agreed within 0.05 eV on a centre and 1 point on a share nine times in ten, but another choice of orbitals often changes a share by 10 to 60% of itself, and typically moves a centre by 0.1 eV, or by 0.3 for an early metal's d and 0.7 for a metal's p."}, "notes": ["Our DFT code projects the states on free atoms' orbitals, made orthogonal by Löwdin's method, and our own script averages over energy, so counts and shares are approximate.", "A shell's centre is the mean energy of the middle 80% of its filled states, over all its element's atoms, and its marks are the means around their 10% and 90% points. Its count includes its share of the bonds, so a formally empty shell has one too.", "Energies are from the Fermi level, and states are counted down to −12 eV, or −17 for Se 4p. A shell may have gaps between its marks, so its centre is a mean and needn't be a level. Weight in a distant band can pull a mark far out, and the centre too.", "Densities of states are of both spins, and are converged to about 5%, except beside narrow peaks and in dips. Those at the Fermi level are averaged over about 0.1 eV, so beside a steep edge they take in its tail.", "The rest of the states lies in shells that aren't named, such as most elements' outer s, or in no orbital, as between the atoms. Most metals' empty p shells aren't projected on, so their neighbours' counts and shares take in part of that weight.", "These states are calculated without spin–orbit coupling, which would split Se 4p.", "The remaining notes are on the crystal's structure and ground state.", "Without a U, r²SCAN+rVV10 can turn an insulating sulfide or selenide with moments into a metal, as r²SCAN did GaV₄S₈ in our tests, though most such metals had no gap in HSE06 either."], "caution": "The crystal's structure or ground state is in some doubt; see the notes after the results.", "values": {"filled_shells": {"Ni 3d": {"electrons_per_atom": 8.6, "centre_eV": -2.59, "lower_mark_eV": -4.3, "upper_mark_eV": -1.3}, "Se 4p": {"electrons_per_atom": 4.2, "centre_eV": -3.44, "lower_mark_eV": -6.9, "upper_mark_eV": -0.8}}, "states_at_the_fermi_level_per_eV_per_atom": 0.5, "mean_states_per_eV_per_atom_in_ranges_from_the_fermi_level": {"−1.5 to 0 eV": 0.65, "−0.3 to 0 eV": 0.51, "0 to 0.3 eV": 0.4, "0 to 1.5 eV": 0.44}, "shares_at_the_fermi_level_percent": {"Se 4p": 80, "Ni 3d": 16, "the rest": 4}, "states_at_the_fermi_level_per_eV_per_atom_of_its_element": {"Ni 3d": 0.41, "Se 4p": 0.5}}, "structure": {"cell": {"a": 6.447, "b": 4.896, "c": 6.776, "beta": 92}, "sites": [["Ni", "2a", 0, 0, 0], ["Se", "4e", 0.1866, 0.1835, 0.7246], ["Se", "4e", 0.2805, 0.6867, 0.0348]], "relaxed_in": "r²SCAN+rVV10", "starting_structure": "a calculated one from the Alexandria database"}, "ground_state": {"method": "r²SCAN+rVV10", "program": "our DFT code", "energy_above_hull_meV_per_atom": 77, "magnetic_order": "ferromagnetic"}, "notes_on_the_results": {"notes": ["Within 1.5 eV of the Fermi level the density of states, per eV and atom and averaged over about 0.1 eV, is highest (0.90) at the lower end of that range. Within 1.5 eV of the Fermi level it is lowest (0.33) at +0.80 eV.", "The remaining notes are on the crystal's structure and ground state.", "DFT often gives a metal weak moments that the real one lacks, so this one's may not be real."]}, "run_times": {"this_property": ["Our DFT code, r²SCAN+rVV10 single point with density of states (10 atoms, 252 k-points, 1,400-point k-mesh for the density of states, spin-polarised): 1.7 min on 16 vCPUs (AMD EPYC)."]}}